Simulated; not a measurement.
{"series": "The ions of Sc(OiPr)2X, in the gas", "what_changes": "the ligand X", "about": "These values are gathered from the members' own records, and the series may have further members that aren't given here. A pair of members is compared in the methods that have both. The methods disagree on it if two put it in opposite orders, each by more than any stated margin, and it's otherwise too close to tell if one is within that margin. Signs are counted likewise. A percentage is null where the mean size is within the margin. Agreement between methods doesn't show that they're right.", "quantities": [{"quantity": "the vertical ionisation energy, in eV", "methods_and_checks": ["Single points in PySCF, in a triple-zeta basis with diffuse functions (quadruple zeta for CCSD(T)), on ωB97X-D3(BJ) structures, with a shared spin–orbit shift and, unless the value is vertical, zero-point energy. A member may never have been made. The check that follows covers only the members that are marked as within it. On 24 measured vertical ionisation energies of transition metals' compounds (d⁰ and d¹⁰ halides and oxides, metallocenes and two carbonyls), ωB97M-V is off by a mean of 0.22 eV (2.3%), which passes the limit of 5% that was set beforehand, as do its trends."], "members": [{"member": "ScH(OiPr)2 (X = H)", "ωB97M-V": 9.32, "PBE0-D3(BJ)": 8.83, "r²SCAN-D4": 8.47, "B2GP-PLYP-D3(BJ)": 9.03}, {"member": "Sc(NH2)(OiPr)2 (X = NH2, amido)", "ωB97M-V": 8.86, "PBE0-D3(BJ)": 8.58, "r²SCAN-D4": 8.25, "B2GP-PLYP-D3(BJ)": 8.76}, {"member": "Sc(OH)(OiPr)2 (X = OH, hydroxo)", "ωB97M-V": 9.45, "PBE0-D3(BJ)": 8.9, "r²SCAN-D4": 8.5, "B2GP-PLYP-D3(BJ)": 9.59}], "agreement": {"margin": 0.05, "all methods": {"on_each_member's_sign": {"agree": 3, "disagree": 0}, "on_each_pair's_order": {"agree": 2, "disagree": 0, "too_close_to_tell": 1}}, "PBE0-D3(BJ) against ωB97M-V": {"on_each_member's_sign": {"agree": 3, "disagree": 0}, "on_each_pair's_order": {"agree": 3, "disagree": 0}, "mean_difference": -0.44, "mean_absolute_difference_as_percent_of_the_mean_size": 4.8, "mean_absolute_difference_in_changes_between_members_as_percent_of_their_mean_size": 45.8}, "r²SCAN-D4 against ωB97M-V": {"on_each_member's_sign": {"agree": 3, "disagree": 0}, "on_each_pair's_order": {"agree": 2, "disagree": 0, "too_close_to_tell": 1}, "mean_difference": -0.803, "mean_absolute_difference_as_percent_of_the_mean_size": 8.7, "mean_absolute_difference_in_changes_between_members_as_percent_of_their_mean_size": 57.6}, "B2GP-PLYP-D3(BJ) against ωB97M-V": {"on_each_member's_sign": {"agree": 3, "disagree": 0}, "on_each_pair's_order": {"agree": 3, "disagree": 0}, "mean_difference": -0.0833, "mean_absolute_difference_as_percent_of_the_mean_size": 1.9, "mean_absolute_difference_in_changes_between_members_as_percent_of_their_mean_size": 72.9}}}, {"quantity": "the adiabatic ionisation energy, in eV", "methods_and_checks": ["Single points in PySCF, in a triple-zeta basis with diffuse functions (quadruple zeta for CCSD(T)), on ωB97X-D3(BJ) structures, with a shared spin–orbit shift and, unless the value is vertical, zero-point energy. A member may never have been made. Each ion has the lowest form that any start reached. Other isomers weren't searched for, and may lie lower. The check that follows covers only the members that are marked as within it. On 23 measured adiabatic ionisation energies of transition metals' compounds (small oxides, carbonyls, Cp compounds and three monofluorides), ωB97M-V is off by a mean of 0.22 eV (2.9%), which passes the limit of 5% that was set beforehand, as do its trends."], "members": [{"member": "ScH(OiPr)2 (X = H)", "note": "ScH(OiPr)2⁺ has 1 stretched or broken Sc–H bond (2.86 Å) and 1 new O–H contact at a bonding distance (0.97 Å). So this value isn't comparable with an intact ion's.", "ωB97M-V": 7.31, "PBE0-D3(BJ)": 7.2, "r²SCAN-D4": 7.23, "B2GP-PLYP-D3(BJ)": 7.4}, {"member": "Sc(NH2)(OiPr)2 (X = NH2, amido)", "ωB97M-V": 8.16, "PBE0-D3(BJ)": 8.02, "r²SCAN-D4": 7.91, "B2GP-PLYP-D3(BJ)": 8.09}, {"member": "Sc(OH)(OiPr)2 (X = OH, hydroxo)", "ωB97M-V": 8.73, "PBE0-D3(BJ)": 8.54, "r²SCAN-D4": 8.39, "B2GP-PLYP-D3(BJ)": 8.83}], "agreement": {"margin": 0.05, "all methods": {"on_each_member's_sign": {"agree": 3, "disagree": 0}, "on_each_pair's_order": {"agree": 3, "disagree": 0}}, "PBE0-D3(BJ) against ωB97M-V": {"on_each_member's_sign": {"agree": 3, "disagree": 0}, "on_each_pair's_order": {"agree": 3, "disagree": 0}, "mean_difference": -0.147, "mean_absolute_difference_as_percent_of_the_mean_size": 1.8, "mean_absolute_difference_in_changes_between_members_as_percent_of_their_mean_size": 5.6}, "r²SCAN-D4 against ωB97M-V": {"on_each_member's_sign": {"agree": 3, "disagree": 0}, "on_each_pair's_order": {"agree": 3, "disagree": 0}, "mean_difference": -0.223, "mean_absolute_difference_as_percent_of_the_mean_size": 2.8, "mean_absolute_difference_in_changes_between_members_as_percent_of_their_mean_size": 18.3}, "B2GP-PLYP-D3(BJ) against ωB97M-V": {"on_each_member's_sign": {"agree": 3, "disagree": 0}, "on_each_pair's_order": {"agree": 3, "disagree": 0}, "mean_difference": 0.04, "mean_absolute_difference_as_percent_of_the_mean_size": 1.1, "mean_absolute_difference_in_changes_between_members_as_percent_of_their_mean_size": 12.0}}}, {"quantity": "the adiabatic electron affinity, in eV", "methods_and_checks": ["Single points in PySCF, in a triple-zeta basis with diffuse functions (quadruple zeta for CCSD(T)), on ωB97X-D3(BJ) structures, with a shared spin–orbit shift and, unless the value is vertical, zero-point energy. A member may never have been made. Each ion has the lowest form that any start reached. Other isomers weren't searched for, and may lie lower. The check that follows covers only the members that are marked as within it. On 36 measured adiabatic electron affinities of transition metals' compounds (mostly oxides and carbonyls, with only two halides), ωB97M-V is off by a mean of 0.20 eV (9.8%), which passes the limit of 12% that was set beforehand, as do its trends."], "members": [{"member": "ScH(OiPr)2 (X = H)", "ωB97M-V": 0.35, "PBE0-D3(BJ)": 0.5, "r²SCAN-D4": 0.59, "B2GP-PLYP-D3(BJ)": 0.38}, {"member": "Sc(NH2)(OiPr)2 (X = NH2, amido)", "ωB97M-V": 0.15, "PBE0-D3(BJ)": 0.3, "r²SCAN-D4": 0.36, "B2GP-PLYP-D3(BJ)": 0.21}, {"member": "Sc(OH)(OiPr)2 (X = OH, hydroxo)", "ωB97M-V": 0.2, "PBE0-D3(BJ)": 0.35, "r²SCAN-D4": 0.42, "B2GP-PLYP-D3(BJ)": 0.24}], "agreement": {"margin": 0.05, "all methods": {"on_each_member's_sign": {"agree": 3, "disagree": 0}, "on_each_pair's_order": {"agree": 2, "disagree": 0, "too_close_to_tell": 1}}, "PBE0-D3(BJ) against ωB97M-V": {"on_each_member's_sign": {"agree": 3, "disagree": 0}, "on_each_pair's_order": {"agree": 2, "disagree": 0, "too_close_to_tell": 1}, "mean_difference": 0.15, "mean_absolute_difference_as_percent_of_the_mean_size": 64.3, "mean_absolute_difference_in_changes_between_members_as_percent_of_their_mean_size": 0.0}, "r²SCAN-D4 against ωB97M-V": {"on_each_member's_sign": {"agree": 3, "disagree": 0}, "on_each_pair's_order": {"agree": 2, "disagree": 0, "too_close_to_tell": 1}, "mean_difference": 0.223, "mean_absolute_difference_as_percent_of_the_mean_size": 95.7, "mean_absolute_difference_in_changes_between_members_as_percent_of_their_mean_size": 15.0}, "B2GP-PLYP-D3(BJ) against ωB97M-V": {"on_each_member's_sign": {"agree": 3, "disagree": 0}, "on_each_pair's_order": {"agree": 2, "disagree": 0, "too_close_to_tell": 1}, "mean_difference": 0.0433, "mean_absolute_difference_as_percent_of_the_mean_size": 18.6, "mean_absolute_difference_in_changes_between_members_as_percent_of_their_mean_size": 15.0}}}, {"quantity": "the peak of the total cross section for ionisation by electrons, in Å²", "methods_and_checks": ["The binary-encounter-Bethe (BEB) model, on PySCF's Hartree–Fock orbitals with its threshold moved to DFT's ionisation energy, or on G₀W₀'s levels from ωB97X-D3(BJ). Both have core potentials beyond Ne. On 1 measured peak cross section of a transition metal's compound, BEB on Hartree–Fock's levels is off by 0.30 Å² (2.0%), but that is too few to judge."], "members": [{"member": "ScH(OiPr)2 (X = H)", "BEB on Hartree–Fock's levels": 22.3, "BEB on G₀W₀'s levels": 25.4}, {"member": "Sc(NH2)(OiPr)2 (X = NH2, amido)", "BEB on Hartree–Fock's levels": 24.6, "BEB on G₀W₀'s levels": 28.3}, {"member": "Sc(OH)(OiPr)2 (X = OH, hydroxo)", "BEB on Hartree–Fock's levels": 23.8, "BEB on G₀W₀'s levels": 27.4}], "agreement": {"BEB on G₀W₀'s levels against BEB on Hartree–Fock's levels": {"on_each_member's_sign": {"agree": 3, "disagree": 0}, "on_each_pair's_order": {"agree": 3, "disagree": 0}, "mean_difference": 3.47, "mean_absolute_difference_as_percent_of_the_mean_size": 14.7, "mean_absolute_difference_in_changes_between_members_as_percent_of_their_mean_size": 26.1}}}, {"quantity": "the mean static electronic polarisability, in Å³", "methods_and_checks": ["ωB97M-V without its VV10 term, in PySCF, with all electrons in x2c-TZVPPall and diffuse functions. The polarisability is the electronic part alone, from the dipole in small static fields. The check that follows covers only the members that are marked as within it. On 16 measured polarisabilities (of hydrides, halides, three metallocenes and OsO4), ωB97M-V is off by a mean of 0.31 Å³ (3.6%), which passes the limit of 6% that was set beforehand, as do its trends."], "members": [{"member": "ScH(OiPr)2 (X = H)", "ωB97M-V": 18.5}, {"member": "Sc(NH2)(OiPr)2 (X = NH2, amido)", "ωB97M-V": 19.4}, {"member": "Sc(OH)(OiPr)2 (X = OH, hydroxo)", "ωB97M-V": 18.4}]}]}